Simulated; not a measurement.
{"formula": "GaAtCl", "space_group": "C2/m", "property": "relaxed structure and formation energy", "method": {"name": "r²SCAN+rVV10", "program": "our DFT code", "known_error": "On crystals of molecules or chains in our tests, it missed measured formation enthalpies by 0.07 eV per atom and volumes by 3% on average."}, "notes": ["A learned potential took the relaxation's first steps, and DFT finished it. No distortion of lower symmetry was looked for, except any that an order of spins or orbitals brings, so the crystal may be unstable against one.", "The values with spin–orbit coupling rest on a further run, with no atom moved. All the others leave it out. In our tests on six compounds, our DFT code and VASP differed by 0.01 eV per atom on average in the coupling's effect on the formation energy.", "The hull is built from a list of measured and predicted phases of these elements, in the same method. Most of those were relaxed by a learned potential and then loosely by DFT, which in a few left the potential's cell as it was.", "Our list of phases has no other structure of this formula, so none was compared.", "Nearly all the compounds of At from which the hull is built are copies of like elements' compounds, so a missing competing phase is likelier than usual.", "Spin–orbit coupling, left out unless a result names it, is strong in At. In our r²SCAN tests it raised four astatides' formation energies by 0.2 eV per At atom, lowered KAtF₄'s by as much, and narrowed the astatides' gaps by up to 0.9 eV.", "Astatine has no stable isotope, so this crystal is radioactive.", "The gap in r²SCAN+rVV10 is typically 20 to 30% too narrow, by our tests.", "With spin–orbit coupling a gap in r²SCAN+rVV10 is usually too narrow, so it needn't be nearer the real one than the gap without."], "values": {"formation_energy_eV_per_atom": -0.782, "energy_above_hull_meV_per_atom": 5, "band_gap_eV": 2.01, "gap_is_direct": true, "least_direct_gap_eV": 2.01, "density_g_per_cm3": 4.99, "volume_Å3_per_atom": 34.94, "magnetic_order": "none", "formation_energy_with_spin_orbit_eV_per_atom": -0.737, "band_gap_with_spin_orbit_eV": 1.68, "least_direct_gap_with_spin_orbit_eV": 1.68, "dimensions_of_bonding": 1, "is_polar": false, "nearest_neighbours_Å": {"Ga–Cl": 2.17, "Ga–At": 2.77}, "neighbours": {"Ga": "1 Cl at 2.17 Å, 1 Ga at 2.41 Å (Cl–Ga–Ga 119°) and 2 At at 2.77 Å [GaClAt₂, with angles of 96 and 108°]", "At": "2 Ga at 2.77 Å (96° apart)", "Cl": "1 Ga at 2.17 Å"}, "lowest_mixture_of_other_formulas": [{"formula": "GaCl2", "space_group": "C2/m", "share_of_atoms": 0.5, "formation_energy_eV_per_atom": -1.258, "structure_is_by_analogy": true}, {"formula": "GaAt3", "space_group": "P2_1/c", "share_of_atoms": 0.333, "formation_energy_eV_per_atom": -0.352, "structure_is_by_analogy": true}, {"formula": "GaAt", "space_group": "C2/m", "share_of_atoms": 0.167, "formation_energy_eV_per_atom": -0.243, "structure_is_by_analogy": true}], "energy_above_that_mixture_meV_per_atom": 5}, "structure": {"cell": {"a": 16.453, "b": 4.099, "c": 6.504, "beta": 107.09}, "sites": [["Ga", "4i", 0.0754, 0, 0.025], ["At", "4i", 0.3767, 0, 0.2011], ["Cl", "4i", 0.1623, 0, 0.3481]], "relaxed_in": "r²SCAN+rVV10", "before_relaxation": {"source": "a guess, made by putting other elements into another crystal's structure, with its cell estimated from like compounds, by learned potentials and a fit to DFT's volumes", "space_group": "C2/m", "cell": {"a": 17.032, "b": 4.2, "c": 6.781, "beta": 104.33}, "sites": [["Ga", "4i", 0.0728, 0, 0.0391], ["At", "4i", 0.3693, 0, 0.159], ["Cl", "4i", 0.1462, 0, 0.3481]]}}, "notes_on_the_results": {"notes": ["The strongest bonds, judged by their lengths, form chains, and the shortest contact between those is Cl–Cl at 3.62 Å.", "The formation energy is relative to α-Ga, solid At₂ (a calculated form, as the solid has never been made) and Cl₂ molecules.", "The GaCl₂ in the mixture lies 30 meV per atom below a measured form, which is in space group Pnna (COD 2107309).", "No moments survive from a start with parallel spins.", "The band gap is direct, at the zone-boundary point k = (1, 0, 0). Here k is in the reciprocal axes of the conventional cell."]}, "run_times": {"relaxation_and_ground_state": ["The learned potential PET-MAD, first guess at the structure, which DFT may not use (6 atoms): 11 s on 4 vCPUs (AMD EPYC).", "Our DFT code, r²SCAN+rVV10 single point, 2 runs (6 atoms): 15 s (36 k-points) and 50 s (48 k-points, spin-polarised) on 4 vCPUs (Intel Xeon).", "Our DFT code, r²SCAN+rVV10 relaxation, unconverged (6 atoms, 48 k-points, 31 steps): 7.4 min on 4 vCPUs (Intel Xeon).", "Our DFT code, r²SCAN+rVV10 relaxation (6 atoms, 48 k-points, 2 steps): 36 s on 4 vCPUs (Intel Xeon).", "Our DFT code, r²SCAN+rVV10 relaxation (6 atoms, 200 k-points, 9 steps): 77 s on 16 vCPUs (Intel Xeon).", "Our DFT code, r²SCAN+rVV10 single point with band energies, 2 runs (6 atoms, 48 k-points): 20 s (bands at 25 k-points) and 27 s (bands at 88 k-points) on 4 vCPUs (Intel Xeon).", "Our DFT code, r²SCAN+rVV10+SOC single point with band energies, 2 runs (6 atoms, 36 k-points): 28 s (bands at 10 k-points) and 2.2 min (with a search for the band edges over many further k-points) on 16 vCPUs (Intel Xeon).", "Together these used 1.7 vCPU-hours."]}}